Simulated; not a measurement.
{"formula": "CaPdBi3", "space_group": "Amm2", "property": "relaxed structure and formation energy", "method": {"name": "r²SCAN+rVV10", "program": "dft"}, "notes": ["A learned potential took the relaxation's first steps, and DFT finished it. No distortion of lower symmetry was looked for, except any that an order of spins or orbitals brings, so the crystal may be unstable against one.", "The values with spin–orbit coupling rest on a further run, with no atom moved. All the others leave it out.", "The hull is built from a list of measured and predicted phases of these elements, in the same method. Most of those were relaxed by a learned potential and then loosely by DFT, which in a few left the potential's cell as it was.", "In our tests the cohesive energies of 22 transition metals missed by 0.4 eV per atom on average, and a compound carries its elements' errors in proportion.", "Without spin–orbit coupling, which lowers free atoms of Tl, Pb, Bi and Po, the cohesive energy is too high.", "The states at the Fermi level are averaged over about 0.1 eV.", "A label such as Bi1 counts that element's sites, in the structure's order.", "The formation energy is relative to fcc Ca, fcc Pd (ferromagnetic in r²SCAN+rVV10, unlike the real metal; the moments lower that metal by about 10 meV per Pd atom) and rhombohedral Bi.", "Our list of phases has no other structure of this formula, so none was compared."], "values": {"formation_energy_eV_per_atom": -0.433, "energy_above_hull_meV_per_atom": 84, "cohesive_energy_eV_per_atom": 3.29, "band_gap_eV": 0.0, "states_at_fermi_level_per_eV_per_atom": 0.41, "unenhanced_sommerfeld_coefficient_mJ_per_K2_per_mol_of_atoms": 0.97, "density_g_per_cm3": 9.12, "volume_Å3_per_atom": 28.16, "magnetic_order": "none", "formation_energy_with_spin_orbit_eV_per_atom": -0.425, "band_gap_with_spin_orbit_eV": 0.0, "states_at_fermi_level_with_spin_orbit_per_eV_per_atom": 0.44, "dimensions_of_bonding": 3, "is_polar": true, "nearest_neighbours_Å": {"Pd–Bi": 2.8, "Ca–Pd": 3.13}, "neighbours": {"Ca": "2 Pd at 3.13 Å and 9 Bi at 3.34 to 3.80 Å", "Pd": "6 Bi (2 at 2.80, 2 at 2.84 and 2 at 2.89 Å) and 2 Ca at 3.13 Å", "Bi1": "2 Pd at 2.89 Å (116° apart), 4 Bi at 3.33 Å and 3 Ca (1 at 3.47 and 2 at 3.80 Å)", "Bi2": "2 Pd at 2.80 Å (107° apart), 5 Bi (4 at 3.33 and 1 at 3.39 Å) and 2 Ca at 3.56 Å", "Bi3": "2 Pd at 2.84 Å (105° apart), 4 Ca at 3.34 Å and 1 Bi at 3.39 Å"}, "lowest_mixture_of_other_formulas": [{"formula": "Ca3Pd4Bi8", "space_group": "Pbam", "share_of_atoms": 0.5, "formation_energy_eV_per_atom": -0.562, "structure_is_from": "the Materials Project"}, {"formula": "CaBi2", "space_group": "Cmcm", "share_of_atoms": 0.3, "formation_energy_eV_per_atom": -0.641, "structure_is_from": "the Materials Project"}, {"formula": "PdBi2", "space_group": "Fm-3m", "share_of_atoms": 0.2, "formation_energy_eV_per_atom": -0.222, "structure_is_from": "Alexandria"}], "energy_above_that_mixture_meV_per_atom": 84}, "structure": {"cell": {"a": 4.502, "b": 4.904, "c": 12.752}, "sites": [["Ca", "2a", 0, 0, 0], ["Pd", "2a", 0, 0, 0.3469], ["Bi", "2a", 0, 0, 0.7276], ["Bi", "2b", 0.5, 0, 0.2163], ["Bi", "2b", 0.5, 0, 0.4822]], "relaxed_in": "r²SCAN+rVV10", "before_relaxation": {"source": "a calculated one from the Alexandria database", "space_group": "Amm2", "cell": {"a": 4.615, "b": 4.954, "c": 12.714}, "sites": [["Ca", "2a", 0, 0, 0], ["Pd", "2a", 0, 0, 0.3483], ["Bi", "2a", 0, 0, 0.7262], ["Bi", "2b", 0.5, 0, 0.2167], ["Bi", "2b", 0.5, 0, 0.4862]]}}, "notes_on_the_results": {"notes": ["The PdBi₂ in the mixture lies 8 meV per atom below a measured form, which is in space group C2/m (COD 9012855).", "No lower state came from starting with parallel or opposed spins."], "on_the_method": {"known_error": "On compounds with a large volume per atom in our tests, it missed measured formation enthalpies by 0.06 eV per atom and volumes by 1.7% on average. Its competing phases and elements may have used any of our builds. Put on one zero, their energies agreed within 0.13 meV per atom in nine of ten, but about one magnetic run in fifty ended in another state."}}, "run_times": {"relaxation_and_ground_state": ["The learned potential PET-MAD, first guess at the structure, which DFT may not use (5 atoms): 16 s on 4 vCPUs (Intel Xeon).", "r²SCAN+rVV10 single point, 8 runs: from 11 s (5 atoms, 216 k-points, light settings) to 32 s (10 atoms, 108 k-points, spin-polarised, light settings) on 4 vCPUs (Intel Xeon), summing to 3.0 min.", "r²SCAN+rVV10 single point, 3 runs (10 atoms, spin-polarised, light settings): from 5 s to 8 s (both of those: 120 k-points) on 16 vCPUs (AMD EPYC), summing to 21 s.", "r²SCAN+rVV10 relaxation, 2 runs (5 atoms, 6 steps): 7 s (256 k-points) and 12 s (640 k-points) on 16 vCPUs (AMD EPYC).", "r²SCAN+rVV10 single point with band energies (5 atoms, 336 k-points, bands at 257 k-points): 6 s on 16 vCPUs (AMD EPYC).", "r²SCAN+rVV10 single point with density of states (5 atoms, 189 k-points, 1,512-point k-mesh for the density of states): 6 s on 16 vCPUs (AMD EPYC).", "r²SCAN+rVV10+SOC single point with density of states (5 atoms, 189 k-points, 1,512-point k-mesh for the density of states): 16 s on 16 vCPUs (AMD EPYC).", "Together these used 31 vCPU-minutes."]}}